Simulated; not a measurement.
{"material": "amorphous SiO₂/largely crystalline HfO₂ with an oxide layer of 75% Ta and 25% Ba", "family": "dipole layers between amorphous silica and largely crystalline hafnia", "design": {"dopant": "Ta", "codopant": "Ba", "share": 25}, "added_cations_1e14_per_cm2": {"Ba": 1.81, "Ta": 5.44}, "method": "Learned potentials made this structure. NEP89 quenched the two films, and PET-MAD relaxed them, and then, with every mass set to 25 u, melted the middle of the stack at 5000 K, held it at 3200 K for 4.5 ps, cooled it to 1400 K in 9 ps and then to 100 K, and relaxed it. r²SCAN at 500 eV (PAW, Γ point, dipole correction) then relaxed it for up to 12 steps, towards 0.12 eV/Å. Atoms tagged 0 stayed where the potentials put them, and those tagged 2 moved as one body. The undoped stacks' and crystalline oxides' values were calculated beforehand in the DFT code, with the same PAW files. A threshold shift is the vacuum step of a blank, which is the same stack with a layer of HfO₂, less this stack's.", "check_against_measurements": "This method missed its check: for six elements, differences between mean shifts were 0.32 V off, where 0.25 was allowed and predicting no change gives 0.44. That supports a large change's direction, and not its size. The other quantities are unchecked. No measured shift was compared for Ba.", "limits": "There is no silicon channel, gate metal or fixed charge, and the layer was put at the interface by hand. The potentials have no explicit long-range electrostatics. PET-MAD's energies favour large dipoles more than r²SCAN's do, so it probably exaggerates differences between layers. The slab's free faces can set its gap. The melt's height is fixed by an assumed volume for each oxide, which the added thickness mostly repeats.", "note": "This is one small glass. Its step scatters from glass to glass by 0.6 to 1.2 V, depending on the layer, so only the mean of many is a prediction. A state's shares are as the DFT code divides it among the atoms, and another division would give other shares.", "zero_of_the_shifts": "The blank only adds HfO₂ to HfO₂, which should shift nothing, yet its vacuum step lies 0.26 ± 0.05 V from that of the stack with no layer, for an unknown cause. So the zero of these shifts is unsure by about that much, and those from the blank were mostly more negative than the measured ones.", "threshold_shift_of_all_cells_V": {"mean": -0.51, "standard_error": 0.082, "cells": 127, "mean_from_the_stack_with_no_layer": -0.246}, "r2SCAN": {"vacuum_step_hafnia_less_silica_eV": -1.491, "slab_gap_eV": 3.598, "highest_filled_state_shares": {"O": 0.94, "Si": 0.04, "Hf": 0.0, "Ta": 0.0, "Ba": 0.01}, "lowest_empty_state_shares": {"O": 0.37, "Si": 0.0, "Hf": 0.14, "Ta": 0.49, "Ba": 0.0}, "threshold_shift_V": -0.01, "largest_force_left_eV_per_angstrom": 0.071, "dopants": {"Ba": {"effective_coordination_number": 5.04, "oxygen_bond_angstrom": 2.742, "share_of_its_oxygens_on_Si": 0.67, "share_of_its_oxygens_on_Hf": 0.17}, "Ta": {"effective_coordination_number": 5.46, "oxygen_bond_angstrom": 1.965, "share_of_its_oxygens_on_Si": 0.15, "share_of_its_oxygens_on_Hf": 0.65}}, "Si_O_Si_bridges": 43, "oxygens_on_one_Si": 10, "O_O_bonds": 0}, "structure_from_the_learned_potentials": {"cell_angstrom": [10.5, 10.5, 30.0], "elements": "O Si O O O O Si O O O Si O O O Si O O Si O Si O Si O O O Si O Si Si O Si Si O O O O Si O O O O O Si O O O O O Si Si Si Si O O O O O O O O Si O O Si Si Si O O Si O Si O O Hf O Hf Hf Hf Hf O Hf O Hf Hf O O Hf O Hf O Hf O Hf O O Hf O O O Hf O Hf O O O O O O O O O O Hf O O O O O O O O O O O Hf Hf Hf O Hf O O Hf O O O O Hf O Hf O Hf O O O O O O O O O Ta O Ba O O O Ta O O O O O O Ta O Ta Ba Ta Ta", "tags": "0101000010011010010001010111010000100011110111101101010110111110100100111122112212211212121122221111122122211221212221111222122111121211122221211111111111111111111111111", "positions_angstrom": [[2.121, 7.28, 5.365], [6.642, 8.979, 10.019], [10.264, 1.556, 8.1], [3.862, 4.559, 15.681], [2.691, 8.242, 7.854], [8.355, 8.876, 6.92], [4.831, 10.38, 6.249], [0.05, 10.174, 6.139], [7.294, 0.143, 12.759], [6.27, 8.581, 8.488], [0.687, 0.964, 6.876], [4.595, 1.213, 12.091], [1.404, 2.838, 10.136], [10.127, 7.461, 5.736], [1.84, 9.126, 13.048], [0.096, 8.623, 8.152], [5.405, 4.219, 6.515], [5.657, 4.646, 10.037], [1.073, 3.748, 7.705], [0.381, 2.865, 8.859], [3.674, 9.359, 5.67], [8.294, 3.718, 10.468], [3.021, 3.514, 5.842], [7.437, 7.712, 10.694], [0.8, 4.905, 5.381], [6.267, 5.411, 17.375], [6.748, 7.538, 18.813], [4.338, 2.826, 12.142], [0.868, 6.426, 5.949], [4.738, 3.497, 10.708], [1.425, 3.586, 6.13], [3.498, 0.993, 8.471], [4.831, 1.484, 5.775], [4.603, 10.494, 7.841], [7.551, 10.342, 10.133], [6.742, 6.724, 6.758], [9.913, 8.779, 6.69], [4.023, 2.496, 8.073], [3.316, 0.578, 10.004], [0.96, 5.11, 11.707], [9.626, 0.492, 11.624], [8.432, 5.118, 11.36], [6.857, 8.356, 7.002], [3.212, 6.428, 11.979], [1.453, 7.157, 9.988], [9.592, 3.583, 9.544], [5.908, 5.684, 11.27], [1.055, 6.288, 7.568], [1.735, 6.611, 11.498], [7.343, 6.371, 11.645], [1.317, 7.613, 8.458], [10.406, 1.109, 12.911], [0.813, 2.128, 5.727], [1.103, 0.061, 13.123], [2.126, 0.716, 7.619], [3.363, 1.933, 14.89], [2.79, 3.235, 12.332], [6.137, 9.443, 6.006], [7.02, 3.945, 9.521], [3.141, 9.432, 12.126], [4.101, 10.396, 11.261], [7.915, 2.352, 11.296], [0.992, 7.81, 12.442], [5.452, 5.758, 7.128], [8.034, 0.711, 11.419], [3.242, 7.932, 6.337], [4.287, 6.706, 6.522], [5.274, 9.379, 10.802], [4.372, 2.923, 6.53], [5.309, 5.519, 8.735], [1.366, 3.504, 11.642], [9.482, 1.116, 14.245], [2.324, 6.903, 18.83], [8.539, 7.996, 17.322], [2.56, 3.397, 22.614], [4.31, 4.812, 23.1], [4.88, 8.247, 18.561], [0.582, 0.534, 19.044], [4.31, 10.059, 23.113], [6.064, 5.924, 22.819], [6.31, 6.375, 20.472], [9.559, 3.394, 22.618], [0.81, 4.809, 23.1], [0.615, 5.849, 19.331], [0.633, 7.275, 20.821], [2.56, 0.672, 22.817], [9.329, 8.302, 20.534], [4.309, 8.685, 24.585], [9.457, 3.07, 20.562], [7.806, 3.436, 24.572], [4.464, 0.898, 18.825], [2.264, 8.674, 14.522], [9.561, 2.143, 24.202], [2.559, 8.646, 22.63], [4.306, 3.44, 24.57], [0.811, 10.057, 23.113], [7.709, 4.54, 21.004], [7.694, 1.979, 20.924], [4.771, 6.231, 17.459], [2.544, 3.283, 20.486], [3.637, 8.969, 17.131], [7.812, 4.809, 23.103], [0.81, 6.244, 24.63], [7.897, 7.192, 21.2], [4.31, 1.0, 24.63], [6.057, 3.399, 22.616], [6.058, 8.647, 22.63], [9.234, 1.487, 19.155], [1.322, 9.238, 18.452], [0.811, 0.999, 24.632], [0.813, 3.438, 24.57], [0.856, 2.097, 20.432], [2.56, 7.39, 24.209], [6.164, 4.094, 16.411], [7.816, 6.243, 24.633], [9.56, 0.666, 22.822], [6.062, 0.672, 22.819], [0.794, 4.558, 20.955], [0.724, 5.467, 17.268], [2.428, 1.294, 18.487], [0.702, 9.869, 20.827], [9.561, 5.922, 22.815], [9.558, 8.643, 22.628], [4.31, 6.245, 24.629], [6.086, 3.296, 20.464], [7.809, 10.057, 23.115], [6.06, 2.147, 24.2], [4.233, 2.092, 20.426], [2.235, 8.415, 20.255], [2.455, 6.813, 16.035], [1.638, 0.053, 16.066], [2.561, 2.148, 24.199], [4.54, 7.37, 20.317], [2.559, 5.924, 22.814], [6.383, 1.562, 15.312], [8.898, 9.562, 18.745], [7.745, 0.313, 14.667], [7.81, 0.998, 24.635], [9.562, 7.39, 24.209], [0.81, 8.685, 24.585], [6.062, 7.392, 24.211], [4.522, 4.611, 20.99], [7.805, 8.684, 24.586], [9.291, 3.971, 15.703], [0.319, 1.825, 17.258], [7.477, 6.32, 16.724], [6.043, 10.023, 18.649], [1.731, 3.577, 16.279], [9.509, 7.006, 18.902], [3.746, 9.747, 19.829], [2.34, 1.727, 16.485], [10.405, 8.076, 16.404], [9.63, 6.077, 14.215], [6.36, 4.853, 18.942], [4.244, 2.045, 17.11], [0.308, 2.662, 12.566], [1.811, 8.664, 16.47], [5.145, 3.404, 13.459], [9.706, 4.14, 18.85], [7.87, 9.9, 20.999], [2.488, 4.306, 18.797], [6.307, 1.913, 18.931], [7.844, 9.285, 15.902], [2.849, 5.334, 17.053], [7.407, 6.729, 13.19], [5.034, 2.892, 15.359], [4.663, 6.514, 13.864], [7.616, 0.488, 19.508], [10.389, 3.703, 17.065]]}, "structure_after_r2SCAN": {"cell_angstrom": [10.5, 10.5, 30.0], "elements": "O Si O O O O Si O O O Si O O O Si O O Si O Si O Si O O O Si O Si Si O Si Si O O O O Si O O O O O Si O O O O O Si Si Si Si O O O O O O O O Si O O Si Si Si O O Si O Si O O Hf O Hf Hf Hf Hf O Hf O Hf Hf O O Hf O Hf O Hf O Hf O O Hf O O O Hf O Hf O O O O O O O O O O Hf O O O O O O O O O O O Hf Hf Hf O Hf O O Hf O O O O Hf O Hf O Hf O O O O O O O O O Ta O Ba O O O Ta O O O O O O Ta O Ta Ba Ta Ta", "tags": "0101000010011010010001010111010000100011110111101101010110111110100100111122112212211212121122221111122122211221212221111222122111121211122221211111111111111111111111111", "positions_angstrom": [[2.121, 7.28, 5.365], [6.755, 9.004, 9.971], [10.264, 1.556, 8.1], [4.208, 4.6, 15.435], [2.691, 8.242, 7.854], [8.355, 8.876, 6.92], [4.831, 10.38, 6.249], [0.05, 10.174, 6.139], [7.456, 0.087, 12.613], [6.27, 8.581, 8.488], [0.687, 0.964, 6.876], [4.718, 1.194, 12.024], [1.454, 2.806, 10.098], [10.127, 7.461, 5.736], [1.992, 9.083, 12.95], [0.096, 8.623, 8.152], [5.405, 4.219, 6.515], [5.737, 4.677, 10.014], [1.073, 3.748, 7.705], [0.381, 2.865, 8.859], [3.674, 9.359, 5.67], [8.358, 3.763, 10.462], [3.021, 3.514, 5.842], [7.561, 7.733, 10.62], [0.8, 4.905, 5.381], [6.656, 5.418, 17.138], [7.141, 7.566, 18.577], [4.488, 2.808, 12.055], [0.868, 6.426, 5.949], [4.87, 3.469, 10.621], [1.425, 3.586, 6.13], [3.498, 0.993, 8.471], [4.831, 1.484, 5.775], [4.603, 10.494, 7.841], [7.678, 10.361, 10.008], [6.742, 6.724, 6.758], [9.913, 8.779, 6.69], [4.023, 2.496, 8.073], [3.346, 0.574, 9.999], [1.072, 5.076, 11.673], [9.768, 0.56, 11.474], [8.514, 5.144, 11.378], [6.857, 8.356, 7.002], [3.338, 6.386, 11.826], [1.448, 7.153, 9.978], [9.655, 3.639, 9.551], [6.001, 5.72, 11.236], [1.055, 6.288, 7.568], [1.84, 6.566, 11.441], [7.432, 6.416, 11.595], [1.317, 7.613, 8.458], [10.556, 1.078, 12.798], [0.813, 2.128, 5.727], [1.218, -0.01, 12.985], [2.126, 0.716, 7.619], [3.702, 1.912, 14.696], [2.948, 3.237, 12.253], [6.137, 9.443, 6.006], [7.126, 4.045, 9.481], [3.27, 9.368, 12.005], [4.208, 10.391, 11.198], [7.977, 2.367, 11.232], [1.132, 7.748, 12.432], [5.452, 5.758, 7.128], [8.166, 0.729, 11.295], [3.242, 7.932, 6.337], [4.287, 6.706, 6.522], [5.414, 9.412, 10.777], [4.372, 2.923, 6.53], [5.309, 5.519, 8.735], [1.504, 3.478, 11.597], [9.648, 1.045, 14.136], [2.724, 6.971, 18.596], [8.899, 8.007, 17.127], [2.943, 3.45, 22.373], [4.693, 4.865, 22.859], [5.262, 8.266, 18.328], [0.948, 0.59, 18.83], [4.692, 10.112, 22.873], [6.447, 5.977, 22.579], [6.737, 6.41, 20.238], [9.942, 3.447, 22.377], [1.192, 4.862, 22.859], [1.005, 5.906, 19.105], [1.026, 7.315, 20.597], [2.942, 0.725, 22.577], [9.724, 8.36, 20.306], [4.692, 8.738, 24.344], [9.831, 3.115, 20.326], [8.189, 3.489, 24.332], [4.84, 0.924, 18.583], [2.555, 8.685, 14.383], [9.944, 2.196, 23.961], [2.942, 8.698, 22.389], [4.689, 3.493, 24.33], [1.194, 10.11, 22.873], [8.078, 4.596, 20.762], [8.06, 2.028, 20.688], [5.175, 6.257, 17.213], [2.935, 3.334, 20.266], [4.023, 9.042, 16.916], [8.195, 4.862, 22.863], [1.192, 6.296, 24.39], [8.303, 7.247, 20.978], [4.693, 1.054, 24.39], [6.44, 3.452, 22.375], [6.44, 8.7, 22.39], [9.605, 1.539, 18.93], [1.67, 9.27, 18.267], [1.193, 1.052, 24.391], [1.196, 3.491, 24.33], [1.232, 2.142, 20.205], [2.943, 7.443, 23.968], [6.541, 4.115, 16.167], [8.198, 6.296, 24.393], [9.942, 0.719, 22.582], [6.445, 0.725, 22.579], [1.186, 4.607, 20.721], [1.12, 5.5, 17.047], [2.796, 1.306, 18.27], [1.09, 9.92, 20.614], [9.944, 5.975, 22.575], [9.941, 8.696, 22.388], [4.693, 6.298, 24.388], [6.445, 3.33, 20.223], [8.191, 10.11, 22.875], [6.443, 2.2, 23.96], [4.601, 2.12, 20.179], [2.628, 8.46, 20.059], [2.87, 6.863, 15.871], [1.949, 0.054, 15.904], [2.944, 2.201, 23.959], [4.954, 7.388, 20.078], [2.942, 5.977, 22.574], [6.67, 1.556, 15.168], [9.261, 9.608, 18.504], [7.927, 0.235, 14.508], [8.193, 1.051, 24.394], [9.944, 7.443, 23.968], [1.193, 8.738, 24.344], [6.445, 7.446, 23.97], [4.874, 4.632, 20.754], [8.188, 8.737, 24.346], [9.652, 3.99, 15.484], [0.675, 1.862, 17.04], [7.898, 6.298, 16.519], [6.42, 10.053, 18.422], [2.109, 3.597, 16.095], [9.893, 7.044, 18.701], [4.126, 9.773, 19.605], [2.682, 1.736, 16.278], [10.756, 8.082, 16.215], [9.726, 6.109, 14.061], [6.732, 4.868, 18.704], [4.58, 2.12, 16.906], [0.492, 2.63, 12.555], [2.157, 8.686, 16.343], [5.41, 3.392, 13.274], [10.101, 4.193, 18.634], [8.261, 9.952, 20.77], [2.895, 4.368, 18.585], [6.673, 1.95, 18.697], [8.078, 9.19, 15.705], [3.23, 5.354, 16.843], [7.482, 6.827, 13.124], [5.365, 2.928, 15.165], [4.78, 6.725, 13.734], [7.989, 0.531, 19.282], [10.756, 3.738, 16.843]]}, "run_times": ["melt and quench of 2 cells with the learned potential PET-MAD, 64 runs (169 atoms): 2,035 to 5,130 s each on 4 vCPUs (AMD EPYC, Intel Xeon).", "r²SCAN relaxation, 128 runs (169 atoms): 124 to 1,449 s each on 16 vCPUs (AMD EPYC, Intel Xeon).", "HSE06 single point, 4 runs (169 atoms): 440 to 736 s each on 16 vCPUs (AMD EPYC, Intel Xeon)."]}